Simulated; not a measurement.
{"formula": "SrMg", "space_group": "Pm-3m", "property": "phonon-limited electrical resistivity", "method": {"name": "Harmonic phonons and their coupling to the electrons by linear response in r²SCAN, without spin–orbit coupling, and then the Boltzmann equation, whose result our own script scales to the converged plasma energy", "program": "dft", "known_error": "In our tests it gave 0.35 to 1.6 times the measured resistivities of 37 compounds, and typically 0.85 times."}, "notes": ["Sr and Mg are ordered here on sites with like surroundings, over which a real sample may mix them at random. The resistivity is the ordered model's. Scattering by disorder is left out, and can far outweigh the phonons', so the disordered alloy's may be many times higher.", "The mesh of phonons stands for a supercell 15 Å wide. The electrons' smearing of 0.4 eV, with which the phonons were calculated, can hide a weak charge-density wave. For the sums over the Fermi surface, the phonons and their coupling were interpolated onto a much denser mesh.", "The wire is a square one along an edge of the cubic cell, whose walls scatter every electron diffusely. Wires in other directions may differ: in our two tests on cubic metals, they gave up to 7% more in NiAl, and about twice as much in ReO₃.", "In our tests on 20 superconductors, λ in r²SCAN was typically 1.5 times the value inferred from experiment."], "caution": "Some of these results are doubtful; see the notes after them.", "structure": {"cell": {"a": 4.197}, "sites": [["Sr", "1a", 0, 0, 0], ["Mg", "1b", 0.5, 0.5, 0.5]], "relaxed_in": "r²SCAN", "starting_structure": "a calculated one from the Materials Project"}, "values": {"resistivity_300K_microohm_cm": 19, "resistivity_rise_300K_percent_per_K": 0.35, "resistivity_77K_microohm_cm": 3.5, "resistivity_of_8nm_wire_along_best_of_three_axes_300K_microohm_cm": 29, "current_weighted_mean_free_path_300K_nm": 8.2, "drude_lifetime_300K_fs": 12, "electronic_thermal_conductivity_by_wiedemann_franz_300K_W_per_m_K": 39, "plasma_energy_eV": 4.7, "root_mean_square_fermi_speed_1e6_m_per_s": 0.6, "states_of_both_spins_at_fermi_level_per_eV_per_atom": 0.88, "electron_phonon_coupling_lambda": 0.32, "transport_electron_phonon_coupling": 0.36, "phonon_energy_below_which_half_of_the_transport_coupling_lies_meV": 16, "phonon_energy_below_which_half_of_the_resistivity_at_77K_lies_meV": 11}, "ground_state": {"method": "r²SCAN", "program": "dft", "energy_above_hull_meV_per_atom": 37, "magnetic_order": "none"}, "notes_on_the_results": {"notes": ["In μΩ cm, the resistivity is 1207 times the transport coupling, λ_tr, over the square of the plasma energy in eV, times 0.98 for how fully 300 K excites the phonons, and times 0.96 for the rest: the current favours the states that scatter least, and the bands change within kT of the Fermi level. The rise with temperature and the value at 77 K are by Ziman's formula, which at 77 K lay 10 to 80% above the full Boltzmann equation in our tests.", "The mean free path isn't scaled to the converged plasma energy, and its convergence with the mesh for the Fermi surface wasn't checked. With an eighth of the points on the mesh for the Fermi surface, the resistivity comes out within 1%, and the wire's differs by 1%. The full mesh's density of states is within 3% of the converged one. The phonons' own mesh wasn't refined."]}, "run_times": {"this_property": ["r²SCAN single point (2 atoms, 128 k-points): 4 s on 4 vCPUs (Intel Xeon 6975P-C).", "r²SCAN relaxation, 2 runs (2 atoms, 2 steps): 6 s (1,372 k-points) and 7 s (2,916 k-points) on 4 vCPUs (Intel Xeon).", "r²SCAN DFPT electron–phonon coupling with its ground state, Boltzmann resistivity and Eliashberg equations (2 atoms, 864 k-points, 32-point q-mesh, 16,384-point fine k- and q-mesh): 76 s on 16 vCPUs (AMD EPYC).", "Together these used 21 vCPU-minutes."]}}